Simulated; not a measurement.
{"formula": "MnSnSb", "space_group": "Fmmm", "property": "surface energy and work function", "of": {"face": "(0 0 1)", "termination": "half a plane of Sn, with Sb at 1.55 Å beneath it as cut"}, "method": {"name": "r²SCAN on a slab", "program": "dft", "known_error": "In our r²SCAN tests on four faces of Fe and Ni, work functions were 0.25 to 1.0 eV too low, and Fe's mean surface energy matched measurement; other magnets' are untested."}, "notes": ["The slab was started in the crystal's magnetic order, and no other was tried at the face.", "The surface stress is rough: in our test on one face of a metal, it went from 0.8 to 1.9 N/m with the mesh and the thickness.", "The moments are sizes, for each element's outermost atoms, however deep those lie. Each is within a sphere whose radius is about 0.4 of its atom's shortest bond, so a change in that bond at the face changes the value by that alone.", "The cut leaves half of one plane on each side, and a face that ends in a whole plane can have very different values.", "The cut breaks 15.0 Mn–Sn (2.94 Å), 3.7 Sb–Sb (3.10 Å) and 3.7 Sn–Sn (3.30 Å) bonds per nm², besides 29.9 Sn–Sb (3.44 to 3.64 Å) contacts, for the two new faces together.", "The slab is bare and stoichiometric. A learned potential (PET-OMat) chose its cut and starting positions, from which r²SCAN relaxed it. A reconstruction may have been missed, and no other thickness was tried.", "The values leave out spin–orbit coupling.", "The remaining notes are on the crystal's structure and ground state.", "r²SCAN puts grey tin, the reference for Sn, about 0.1 eV per atom too far below white tin, the metal (against the real difference in Mehl et al., arXiv:2010.07168). So a metal's formation energy can be about 0.1 eV too high for each Sn atom, as our fit to measured intermetallics also finds, with a wide scatter. That changes its energy above the hull only where elemental Sn is a competing phase.", "r²SCAN can give a metal moments that are too large, or that the real one lacks, and can choose the wrong order.", "r²SCAN's large moments on Mn made several metals' volumes over 5% too large in our tests."], "caution": "The crystal's structure or ground state is in some doubt; see the notes after the results.", "values": {"surface_energy_J_per_m2": 0.5, "work_function_eV": 4.34, "tensile_surface_stress_averaged_over_directions_N_per_m": 1.1, "outer_atoms_move_out_from_slab_middle_A": {"Sn": 0.11}, "moment_within_spheres_of_topmost_atoms_μB": {"Mn": 3.84}, "their_moment_within_spheres_in_the_crystal_μB": {"Mn": 3.76}}, "structure": {"cell": {"a": 5.825, "b": 9.179, "c": 9.712}, "sites": [["Mn", "8f", 0.25, 0.25, 0.25], ["Sn", "8h", 0, 0.1649, 0], ["Sb", "8i", 0, 0, 0.3403]], "relaxed_in": "r²SCAN", "starting_structure": "a calculated one, made by putting other elements into a structure from the Materials Project or the Crystallography Open Database and relaxing it with the learned potential PET-OMat", "slab": {"atoms": 36, "thickness_A": 14.6, "surface_cell": {"a": 5.44, "b": 9.87, "gamma": 94.7}}}, "ground_state": {"method": "r²SCAN", "program": "dft", "energy_above_hull_meV_per_atom": 175, "magnetic_order": "antiferromagnetic"}, "notes_on_the_results": {"notes": ["Another cut of this face gives 0.49 J/m², as the mean of its two sides.", "The remaining notes are on the crystal's structure and ground state.", "Against the structure on which the magnetic orders were first compared, the lowest one's relaxation strains the crystal by up to 3.6%."]}, "run_times": {"this_property": ["The learned potential PET-OMat, first guess at the structure, which DFT may not use (6 atoms): 10 s on 4 vCPUs (AMD EPYC).", "The learned potential PET-OMat, screening and relaxations of candidate slabs, 3 runs (at most 96 atoms): from 33 s (1 face) to 1.9 min (13 faces) on 16 vCPUs (AMD EPYC), summing to 3.0 min.", "r²SCAN relaxation in a fixed cell, 5 runs (spin-polarised, cell with vacuum): from 63 s (18 atoms, 49 k-points, 6 steps) to 11 min (36 atoms, 28 k-points, 8 steps) on 16 vCPUs, summing to 23 min.", "r²SCAN single point, 2 runs (spin-polarised): 2.7 min (6 atoms, 1,500 k-points) and 3.7 min (18 atoms, 100 k-points, cell with vacuum) on 4 vCPUs (AMD EPYC).", "r²SCAN single point, 7 runs (spin-polarised): from 76 s (6 atoms, 1,400 k-points) to 5.6 min (36 atoms, 60 k-points, cell with vacuum) on 16 vCPUs (Intel Xeon), summing to 19 min.", "Together these used 13 vCPU-hours.", "These runs were for 5 cuts of its faces together."]}}